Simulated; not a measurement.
{"formula": "Pd12Cu6Sn", "space_group": "R-3", "property": "relaxed structure and formation energy", "method": {"name": "r²SCAN", "program": "dft", "known_error": "On alloys and other crystals with few anions or none in our tests, it missed measured formation enthalpies by 0.05 eV per atom and volumes by 1.5% on average. Its competing phases and elements may have used any of our builds. Put on one zero, their energies agreed within 0.13 meV per atom in nine of ten, but about one magnetic run in fifty ended in another state."}, "notes": ["A learned potential took the relaxation's first steps, and DFT finished it. No distortion of lower symmetry was looked for, except any that an order of spins or orbitals brings, so the crystal may be unstable against one.", "The values with spin–orbit coupling rest on a further run, with no atom moved. All the others leave it out.", "The hull is built from a list of measured and predicted phases of these elements, in the same method. Most of those were relaxed by a learned potential and then loosely by DFT, which in a few left the potential's cell as it was.", "In our tests the cohesive energies of 22 transition metals missed by 0.4 eV per atom on average, and a compound carries its elements' errors in proportion.", "The states at the Fermi level are averaged over about 0.1 eV.", "A label such as Pd1 counts that element's sites, in the structure's order.", "The formation energy is relative to fcc Pd (ferromagnetic in r²SCAN, unlike the real metal; the moments lower that metal by about 10 meV per Pd atom), fcc Cu and grey Sn.", "Our list of phases has no other structure of this formula, so none was compared.", "r²SCAN puts grey tin, the reference for Sn, about 0.1 eV per atom too far below white tin, the metal (against the real difference in Mehl et al., arXiv:2010.07168). So a metal's formation energy can be about 0.1 eV too high for each Sn atom, as our fit to measured intermetallics also finds, with a wide scatter. That changes its energy above the hull only where elemental Sn is a competing phase."], "values": {"formation_energy_eV_per_atom": -0.161, "energy_above_hull_meV_per_atom": 31, "cohesive_energy_eV_per_atom": 4.15, "band_gap_eV": 0.0, "states_at_fermi_level_per_eV_per_atom": 0.54, "unenhanced_sommerfeld_coefficient_mJ_per_K2_per_mol_of_atoms": 1.27, "density_g_per_cm3": 10.95, "volume_Å3_per_atom": 14.18, "magnetic_order": "none", "formation_energy_with_spin_orbit_eV_per_atom": -0.159, "band_gap_with_spin_orbit_eV": 0.0, "states_at_fermi_level_with_spin_orbit_per_eV_per_atom": 0.54, "dimensions_of_bonding": 3, "is_polar": false, "nearest_neighbours_Å": {"Pd–Cu": 2.65, "Pd–Pd": 2.65, "Pd–Sn": 2.77}, "neighbours": {"Pd1": "7 Pd at 2.65 to 2.81 Å, 4 Cu at 2.65 to 2.76 Å and 1 Sn at 2.77 Å [cuboctahedron]", "Pd2": "6 Pd at 2.65 to 2.81 Å, 5 Cu (3 at 2.68, 1 at 2.69 and 1 at 2.72 Å) and 1 Sn at 2.77 Å [cuboctahedron]", "Cu": "9 Pd at 2.65 to 2.76 Å and 3 Cu (2 at 2.71 and 1 at 2.74 Å) [cuboctahedron]", "Sn": "12 Pd at 2.77 Å [cuboctahedron]"}, "shortest_distances_of_other_pairs_Å": {"Cu–Sn": 3.83}, "lowest_mixture_of_other_formulas": [{"formula": "PdCu", "space_group": "Pm-3m", "share_of_atoms": 0.632, "formation_energy_eV_per_atom": -0.124, "structure_is_from": "the Materials Project"}, {"formula": "Pd13Sn2", "space_group": "P-1", "share_of_atoms": 0.263, "formation_energy_eV_per_atom": -0.291, "structure_is_from": "OQMD"}, {"formula": "Pd5Sn", "space_group": "Cmme", "share_of_atoms": 0.105, "formation_energy_eV_per_atom": -0.353, "structure_is_by_analogy": true}], "energy_above_that_mixture_meV_per_atom": 31}, "structure": {"cell": {"a": 11.825, "c": 6.676}, "sites": [["Pd", "18f", 0.0128, 0.1421, 0.6628], ["Pd", "18f", 0.065, 0.5596, 0.6716], ["Cu", "18f", 0.0339, 0.2804, 0.3295], ["Sn", "3a", 0, 0, 0]], "relaxed_in": "r²SCAN", "before_relaxation": {"source": "a calculated one from the Alexandria database", "space_group": "R-3", "cell": {"a": 11.951, "c": 6.775}, "sites": [["Pd", "18f", 0.0128, 0.1419, 0.6629], ["Pd", "18f", 0.0653, 0.5599, 0.6713], ["Cu", "18f", 0.0338, 0.2801, 0.3301], ["Sn", "3a", 0, 0, 0]]}}, "notes_on_the_results": {"notes": ["The relaxed crystal is itself among the listed phases, one from Alexandria.", "No lower state came from starting with parallel spins."]}, "run_times": {"relaxation_and_ground_state": ["The learned potential PET-MAD, first guess at the structure, which DFT may not use (19 atoms): 11 s on 4 vCPUs (AMD EPYC).", "r²SCAN single point, 2 runs (19 atoms): 30 s (135 k-points, light settings) and 31 s (32 k-points, spin-polarised) on 4 vCPUs (Intel Xeon).", "r²SCAN single point, 3 runs (19 atoms): from 11 s (135 k-points, spin-polarised, light settings) to 44 s (392 k-points) on 16 vCPUs (Intel Xeon), summing to 80 s.", "r²SCAN relaxation (19 atoms, 175 k-points, 5 steps): 14 s on 16 vCPUs (Intel Xeon).", "r²SCAN single point with band energies (19 atoms, 200 k-points, bands at 154 k-points): 33 s on 16 vCPUs (Intel Xeon).", "r²SCAN single point with density of states (19 atoms, 80 k-points, 640-point k-mesh for the density of states): 14 s on 16 vCPUs (AMD EPYC).", "r²SCAN+SOC single point with density of states (19 atoms, 80 k-points, 640-point k-mesh for the density of states): 89 s on 16 vCPUs (Intel Xeon).", "Together these used 66 vCPU-minutes."]}}